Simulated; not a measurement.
{"material": "amorphous SiO₂/largely crystalline HfO₂ with an oxide layer of Al, at 10.9×10¹⁴ cations/cm²", "family": "thinner and thicker dipole layers between amorphous silica and largely crystalline hafnia", "design": {"dopant": "Al", "codopant": null, "share": 50, "cations": 12}, "added_cations_1e14_per_cm2": {"Al": 10.88}, "method": "Learned potentials made this structure. NEP89 quenched the two films, and PET-MAD relaxed them, and then, with every mass set to 25 u, melted the middle of the stack at 5000 K, held it at 3200 K for 4.5 ps, cooled it to 1400 K in 9 ps and then to 100 K, and relaxed it. r²SCAN at 500 eV (PAW, Γ point, dipole correction) then relaxed it for up to 12 steps, towards 0.12 eV/Å. Atoms tagged 0 stayed where the potentials put them, and those tagged 2 moved as one body. The undoped stacks' and crystalline oxides' values were calculated beforehand in the DFT code, with the same PAW files. A threshold shift is the vacuum step of a blank, which is the same stack with a layer of HfO₂, less this stack's. The blank's layer has as many cations as this one. What HSE06 adds to the blank is taken from a blank with eight. No cell was tested for whether bonds still join the silica to the hafnia.", "check_against_measurements": "At this dose the method failed its check. With La, Al and Y, mean shifts from the blank were 0.37 V off, where predicting no shift gives 0.29, though the three came out in the measured order. From the stack with no layer, which wasn't the check's zero, they were 0.20 V off. The measured values were interpolated or scaled from other doses, and the other elements and quantities are unchecked at this one. Measured with Al alone, in other stacks: +40 mV for each 10¹⁴/cm² (Suarez-Segovia et al., IEEE Electron Device Letters), and +0.12 V for 0.56 nm of its oxide (Zheng et al., IEEE Transactions on Electron Devices, 2022).", "limits": "There is no silicon channel, gate metal or fixed charge, and the layer was put at the interface by hand. The potentials have no explicit long-range electrostatics. PET-MAD's energies favour large dipoles more than r²SCAN's do, so it probably exaggerates differences between layers. The slab's free faces can set its gap. The melt's height is fixed by an assumed volume for each oxide, which the added thickness mostly repeats.", "note": "This is one small glass. Its step scatters from glass to glass by 0.6 to 1.2 V, depending on the layer, so only the mean of many is a prediction. A state's shares are as the DFT code divides it among the atoms, and another division would give other shares.", "zero_of_the_shifts": "The blank only adds HfO₂ to HfO₂, which should shift nothing, yet its vacuum step lies 0.41 ± 0.05 V from that of the stack with no layer, for an unknown cause. So the zero of these shifts is unsure by about that much, and those from the blank were mostly more negative than the measured ones.", "threshold_shift_of_all_cells_V": {"mean": 0.295, "standard_error": 0.088, "cells": 125, "mean_from_the_stack_with_no_layer": 0.718}, "r2SCAN": {"vacuum_step_hafnia_less_silica_eV": -1.238, "slab_gap_eV": 3.456, "highest_filled_state_shares": {"O": 0.95, "Si": 0.0, "Hf": 0.03, "Al": 0.02}, "lowest_empty_state_shares": {"O": 0.46, "Si": 0.0, "Hf": 0.53, "Al": 0.0}, "threshold_shift_V": -0.555, "largest_force_left_eV_per_angstrom": 0.201, "dopants": {"Al": {"effective_coordination_number": 4.03, "oxygen_bond_angstrom": 1.781, "share_of_its_oxygens_on_Si": 0.27, "share_of_its_oxygens_on_Hf": 0.61}}, "Si_O_Si_bridges": 43, "oxygens_on_one_Si": 9, "O_O_bonds": 0}, "structure_from_the_learned_potentials": {"cell_angstrom": [10.5, 10.5, 29.0], "elements": "O O O O O O Si Si Si O O O Si O Si Si Si Si O O O O O Si O O O Si O O Si O O O Si O O O Si O O Si O O O O O Si Si O Si O O O O O Si O O Si O Si O Si Si Si O O Si O O O O Hf Hf O Hf Hf O O Hf O O O Hf O O O O O O O Hf O Hf O O O O O Hf Hf O O O Hf Hf Hf O Hf O Hf O O O Hf O Hf O O O O O Hf O O O O O Hf O O Hf O Hf O O O Hf O O Hf Hf O Al Al O Al Al O O Al O O Al O Al O O O Al O O O O Al O Al O Al O O Al O", "tags": "110011000000110100011000011101011011011011000001000010111000010101010111122221121222212121222121212221222112111121121212212111122212111111112212111111111111111111111111111111", "positions_angstrom": [[0.677, 5.714, 11.554], [2.902, 5.963, 12.874], [2.245, 6.961, 5.788], [9.739, 0.756, 5.001], [3.002, 10.155, 10.338], [7.719, 10.334, 9.462], [4.377, 3.445, 6.569], [8.325, 4.834, 6.35], [2.793, 5.748, 6.716], [3.972, 4.904, 5.937], [1.731, 2.239, 8.639], [9.006, 8.667, 5.329], [6.098, 4.262, 14.218], [4.19, 9.112, 12.54], [6.05, 4.673, 8.577], [8.515, 0.7, 10.6], [5.438, 9.182, 6.406], [8.047, 7.608, 6.126], [8.058, 1.578, 6.772], [1.264, 1.36, 11.082], [4.038, 7.819, 10.282], [2.16, 9.079, 7.539], [0.265, 2.458, 6.578], [9.608, 6.411, 8.361], [4.755, 3.789, 8.13], [6.831, 3.981, 9.855], [3.106, 5.357, 10.336], [1.505, 10.127, 10.869], [3.973, 8.956, 5.73], [8.744, 4.321, 11.709], [6.451, 1.424, 6.65], [7.634, 1.935, 11.21], [2.024, 3.602, 12.013], [10.213, 9.863, 7.208], [9.948, 4.952, 10.856], [0.158, 3.756, 10.006], [1.187, 9.284, 5.131], [5.534, 6.05, 9.221], [1.758, 2.145, 12.614], [9.506, 5.06, 7.462], [9.296, 6.058, 9.877], [2.226, 5.174, 11.684], [5.422, 9.258, 8.049], [1.712, 4.614, 7.188], [3.032, 2.526, 6.456], [6.487, 8.022, 5.999], [5.645, 2.652, 5.938], [3.986, 6.438, 9.497], [9.346, 2.083, 5.912], [3.34, 6.514, 8.029], [2.411, 8.58, 6.003], [6.914, 4.845, 7.196], [9.047, 10.32, 11.849], [8.411, 7.38, 7.735], [0.584, 9.519, 9.688], [9.707, 1.381, 9.669], [0.557, 2.231, 9.781], [0.404, 7.352, 8.132], [8.251, 6.157, 5.413], [1.647, 2.975, 7.21], [6.047, 0.08, 5.846], [4.22, 9.271, 10.951], [5.942, 1.275, 8.183], [7.342, 3.53, 11.353], [10.173, 9.781, 5.587], [6.147, 10.374, 9.03], [8.738, 3.546, 5.428], [5.484, 10.139, 10.474], [0.667, 8.96, 8.152], [6.388, 3.834, 12.638], [1.403, 9.515, 12.327], [3.156, 1.549, 13.072], [0.325, 6.143, 14.466], [2.07, 4.483, 22.466], [9.067, 4.477, 22.472], [0.318, 0.342, 22.175], [0.324, 7.066, 23.568], [7.396, 0.249, 19.107], [5.773, 10.338, 20.321], [7.321, 5.592, 22.188], [7.175, 0.192, 16.084], [7.321, 0.343, 22.182], [5.573, 5.923, 23.999], [0.303, 3.063, 21.984], [3.82, 1.814, 23.567], [8.25, 9.861, 17.547], [2.068, 0.674, 23.985], [0.671, 0.498, 16.1], [5.567, 3.111, 23.952], [2.108, 9.42, 20.291], [2.078, 8.366, 23.931], [3.837, 8.316, 21.979], [0.314, 1.815, 23.567], [2.2, 4.87, 20.39], [3.828, 7.069, 23.567], [9.085, 4.499, 20.431], [9.074, 8.364, 23.945], [2.278, 8.014, 14.687], [2.074, 5.927, 23.991], [2.062, 3.113, 23.934], [5.574, 9.728, 22.463], [0.426, 9.123, 19.116], [9.07, 0.668, 23.992], [3.823, 0.343, 22.173], [5.578, 8.365, 23.942], [7.379, 5.465, 19.65], [3.994, 10.46, 19.284], [5.573, 4.478, 22.475], [1.284, 7.093, 19.387], [3.867, 3.86, 19.269], [0.666, 0.611, 18.788], [4.345, 9.596, 16.217], [5.565, 0.668, 23.99], [8.397, 1.825, 19.776], [10.342, 2.8, 16.276], [7.317, 1.815, 23.574], [3.561, 1.926, 19.319], [9.069, 9.728, 22.465], [4.245, 8.33, 19.471], [9.076, 5.921, 23.996], [3.828, 3.064, 21.986], [6.278, 8.811, 15.536], [3.825, 5.59, 22.183], [1.318, 2.124, 17.322], [6.524, 6.887, 18.635], [5.596, 4.572, 20.252], [3.985, 7.667, 16.821], [9.061, 3.112, 23.95], [7.316, 3.061, 21.989], [2.072, 9.732, 22.459], [7.086, 1.711, 17.464], [0.32, 5.589, 22.182], [3.009, 7.138, 20.396], [2.503, 4.07, 17.741], [10.213, 1.679, 20.231], [9.307, 9.887, 20.182], [7.832, 4.61, 17.831], [5.292, 0.78, 15.279], [2.124, 6.495, 17.278], [3.7, 6.075, 18.747], [0.318, 8.314, 21.982], [7.326, 7.068, 23.574], [0.247, 5.137, 19.499], [7.327, 8.313, 21.984], [2.026, 6.31, 14.302], [4.945, 7.308, 18.234], [6.184, 5.884, 14.425], [2.739, 9.218, 13.449], [3.644, 3.953, 16.218], [2.866, 2.361, 15.937], [8.502, 6.838, 15.903], [6.774, 3.396, 17.009], [0.27, 5.541, 17.461], [9.131, 6.548, 19.017], [10.183, 1.547, 15.064], [8.651, 0.567, 14.672], [9.674, 7.365, 14.622], [10.37, 9.009, 14.553], [1.035, 8.352, 17.176], [0.488, 1.924, 13.543], [7.034, 7.351, 14.87], [5.558, 10.151, 17.812], [0.452, 3.125, 19.074], [8.246, 8.079, 13.707], [4.611, 3.584, 14.632], [9.006, 5.94, 17.316], [3.015, 10.252, 17.561], [3.917, 1.723, 14.649], [2.787, 5.477, 15.683], [9.066, 9.707, 13.49], [7.084, 3.551, 15.294], [5.054, 3.857, 17.436], [1.268, 9.4, 15.672], [2.882, 10.266, 14.895]]}, "structure_after_r2SCAN": {"cell_angstrom": [10.5, 10.5, 29.0], "elements": "O O O O O O Si Si Si O O O Si O Si Si Si Si O O O O O Si O O O Si O O Si O O O Si O O O Si O O Si O O O O O Si Si O Si O O O O O Si O O Si O Si O Si Si Si O O Si O O O O Hf Hf O Hf Hf O O Hf O O O Hf O O O O O O O Hf O Hf O O O O O Hf Hf O O O Hf Hf Hf O Hf O Hf O O O Hf O Hf O O O O O Hf O O O O O Hf O O Hf O Hf O O O Hf O O Hf Hf O Al Al O Al Al O O Al O O Al O Al O O O Al O O O O Al O Al O Al O O Al O", "tags": "110011000000110100011000011101011011011011000001000010111000010101010111122221121222212121222121212221222112111121121212212111122212111111112212111111111111111111111111111111", "positions_angstrom": [[0.726, 5.793, 11.324], [2.759, 6.139, 12.818], [2.245, 6.961, 5.788], [9.739, 0.756, 5.001], [3.007, 10.191, 10.387], [7.698, 10.342, 9.432], [4.377, 3.445, 6.569], [8.325, 4.834, 6.35], [2.793, 5.748, 6.716], [3.972, 4.904, 5.937], [1.731, 2.239, 8.639], [9.006, 8.667, 5.329], [6.138, 4.565, 14.036], [4.123, 8.992, 12.558], [6.05, 4.673, 8.577], [8.507, 0.76, 10.507], [5.438, 9.182, 6.406], [8.047, 7.608, 6.126], [8.058, 1.578, 6.772], [1.24, 1.361, 11.044], [4.038, 7.862, 10.223], [2.16, 9.079, 7.539], [0.265, 2.458, 6.578], [9.608, 6.411, 8.361], [4.755, 3.789, 8.13], [6.89, 3.995, 9.797], [3.235, 5.364, 10.334], [1.496, 10.115, 10.872], [3.973, 8.956, 5.73], [8.804, 4.308, 11.691], [6.451, 1.424, 6.65], [7.623, 1.97, 11.166], [2.036, 3.702, 11.962], [10.213, 9.863, 7.208], [9.962, 4.963, 10.794], [0.154, 3.752, 9.958], [1.187, 9.284, 5.131], [5.578, 6.078, 9.19], [1.776, 2.221, 12.506], [9.506, 5.06, 7.462], [9.229, 6.048, 9.855], [2.243, 5.262, 11.592], [5.422, 9.258, 8.049], [1.712, 4.614, 7.188], [3.032, 2.526, 6.456], [6.487, 8.022, 5.999], [5.645, 2.652, 5.938], [4.041, 6.473, 9.467], [9.346, 2.083, 5.912], [3.34, 6.514, 8.029], [2.411, 8.58, 6.003], [6.914, 4.845, 7.196], [9.13, 10.424, 11.726], [8.411, 7.38, 7.735], [0.591, 9.55, 9.664], [9.678, 1.415, 9.549], [0.536, 2.225, 9.738], [0.404, 7.352, 8.132], [8.251, 6.157, 5.413], [1.647, 2.975, 7.21], [6.047, 0.08, 5.846], [4.208, 9.27, 10.981], [5.942, 1.275, 8.183], [7.386, 3.576, 11.291], [10.173, 9.781, 5.587], [6.12, 10.374, 9.039], [8.738, 3.546, 5.428], [5.481, 10.137, 10.502], [0.667, 8.96, 8.152], [6.389, 4.003, 12.498], [1.381, 9.364, 12.26], [3.191, 1.646, 12.93], [0.042, 6.126, 14.038], [2.148, 4.846, 22.188], [9.145, 4.84, 22.194], [0.396, 0.705, 21.896], [0.401, 7.43, 23.289], [7.468, 0.542, 18.916], [5.842, 10.581, 20.087], [7.399, 5.955, 21.909], [7.177, 0.454, 15.921], [7.399, 0.706, 21.903], [5.65, 6.286, 23.72], [0.38, 3.426, 21.705], [3.897, 2.177, 23.289], [8.28, 10.145, 17.345], [2.146, 1.037, 23.706], [0.603, 0.735, 15.886], [5.644, 3.474, 23.673], [2.213, 9.696, 20.031], [2.156, 8.73, 23.652], [3.915, 8.679, 21.7], [0.392, 2.178, 23.288], [2.281, 5.187, 20.109], [3.906, 7.432, 23.288], [9.187, 4.89, 20.15], [9.152, 8.727, 23.666], [1.957, 7.831, 14.817], [2.152, 6.29, 23.712], [2.139, 3.476, 23.655], [5.651, 10.091, 22.184], [0.414, 9.375, 18.998], [9.148, 1.032, 23.714], [3.9, 0.706, 21.894], [5.656, 8.728, 23.664], [7.457, 5.86, 19.407], [4.063, 10.749, 19.064], [5.65, 4.841, 22.197], [1.368, 7.412, 19.123], [3.955, 4.123, 19.08], [0.7, 0.881, 18.644], [4.301, 10.037, 15.977], [5.642, 1.031, 23.712], [8.447, 2.149, 19.527], [10.436, 3.077, 16.063], [7.395, 2.178, 23.296], [3.821, 2.193, 19.268], [9.147, 10.091, 22.187], [4.351, 8.589, 19.158], [9.154, 6.284, 23.718], [3.905, 3.427, 21.708], [6.263, 9.125, 15.333], [3.903, 5.954, 21.904], [1.399, 2.294, 17.093], [6.574, 7.163, 18.257], [5.669, 4.99, 20.004], [4.01, 8.066, 16.516], [9.138, 3.475, 23.672], [7.393, 3.424, 21.711], [2.149, 10.095, 22.18], [7.142, 2.021, 17.222], [0.397, 5.952, 21.903], [3.105, 7.45, 20.097], [2.608, 4.015, 17.599], [10.264, 2.065, 19.975], [9.268, 10.171, 19.975], [7.928, 4.918, 17.626], [5.28, 1.073, 14.98], [2.166, 7.032, 16.891], [3.68, 6.372, 18.345], [0.395, 8.677, 21.703], [7.403, 7.431, 23.295], [0.352, 5.458, 19.169], [7.405, 8.676, 21.706], [1.738, 6.163, 14.208], [4.982, 7.563, 17.886], [6.156, 6.181, 14.186], [2.628, 8.892, 13.427], [3.657, 4.136, 16.095], [2.911, 2.566, 15.612], [8.452, 7.099, 15.66], [6.854, 3.715, 16.816], [0.344, 5.914, 17.156], [9.212, 6.945, 18.738], [10.142, 1.819, 14.895], [8.632, 0.803, 14.485], [9.568, 7.482, 14.3], [10.268, 9.13, 14.392], [0.976, 8.78, 17.076], [0.472, 2.06, 13.382], [6.973, 7.653, 14.667], [5.588, 10.496, 17.574], [0.487, 3.438, 18.792], [8.155, 8.293, 13.452], [4.648, 3.905, 14.432], [9.051, 6.27, 17.068], [3.041, 10.801, 17.333], [4.064, 2.168, 14.339], [2.689, 5.555, 15.572], [9.008, 9.899, 13.366], [7.139, 3.883, 15.1], [5.131, 4.141, 17.22], [1.088, 9.628, 15.502], [2.696, 10.087, 14.729]]}, "run_times": ["melt and quench of 2 cells with the learned potential PET-MAD, 64 runs (174 atoms): 3,056 to 6,190 s each on 4 vCPUs (AMD EPYC).", "r²SCAN relaxation, 128 runs (174 atoms): 103 to 1,002 s each on 16 vCPUs (AMD EPYC, Intel Xeon).", "HSE06 single point, 4 runs (174 atoms): 357 to 930 s each on 16 vCPUs (AMD EPYC, Intel Xeon)."]}